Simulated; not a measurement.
{"formula": "Ni7ZnSb2", "space_group": "I4/mmm", "property": "magnetic ground state among collinear orders", "method": {"name": "r²SCAN", "program": "dft", "known_error": "On metals of V to Ni other than oxides and halides in our tests, it told rightly whether a magnet has a net moment or is an antiferromagnet in 82 of 96, made strong magnets' net moments 14% too large on average, and gave moments to 13 of 22 that have no magnetic order. Its competing phases and elements may have used any of our builds. Put on one zero, their energies agreed within 0.13 meV per atom in nine of ten, but about one magnetic run in fifty ended in another state."}, "notes": ["The moments are spins alone, and a site's is that within a sphere whose radius is about 0.4 of its atom's shortest bond.", "A label such as Ni1 counts that element's sites, in the structure's order.", "The values with spin–orbit coupling rest on a further run, with no atom moved and the spins started along c. All the others leave it out.", "Plain r²SCAN's moments in the antiferromagnetic metals that we tested were about right where the measured ones are large, but 1 to 2 μB too high where those are about 2 μB or less. Plain r²SCAN also gives moments, small or large, to many metals that have no magnetic order."], "caution": "Some of these results are doubtful; see the notes after them.", "structure": {"cell": {"a": 3.581, "c": 21.331}, "sites": [["Ni", "2a", 0, 0, 0], ["Ni", "4d", 0, 0.5, 0.25], ["Ni", "8g", 0, 0.5, 0.0802], ["Zn", "2b", 0, 0, 0.5], ["Sb", "4e", 0, 0, 0.1654]], "relaxed_in": "r²SCAN", "starting_structure": "a calculated one from the Alexandria database"}, "values": {"magnetic_order": "antiferromagnetic", "kind_of_order_is_decided_in_this_method": false, "net_moment_μB_per_formula_unit": 0.0, "site_moments_μB": {"Ni1": [0.43, -0.43], "Ni3": [0.21, -0.21]}, "with_spin_orbit": {"sizes_of_spin_moments_μB": {"Ni": {"from": 0.0, "to": 0.36}}}, "without_it_on_the_same_k_points": {"sizes_of_spin_moments_μB": {"Ni": {"from": 0.0, "to": 0.37}}}, "list_of_orders": [{"order": "the ground state's order (spins opposed in all of the Ni3–Ni3 pairs at 7.24 Å)", "energy_meV_per_magnetic_atom": -3.6}, {"order": "parallel spins", "energy_meV_per_magnetic_atom": 0}, {"order": "no moments", "energy_meV_per_magnetic_atom": 43}]}, "ground_state": {"method": "r²SCAN", "program": "dft", "energy_above_hull_meV_per_atom": 97}, "notes_on_the_results": {"notes": ["By their coarse meshes of k-points, the list's energies can be several meV off.", "The magnetic order is undecided, since the lowest states are too close to rank with confidence. One of them has a net moment of 0.9 μB per formula unit, and the values are for another. Spins are parallel out to 10.74 Å, and opposed in all of the Ni1–Ni1 pairs at 10.96 Å and in none at 11.33 Å. That leaves out the Ni atoms with smaller moments. The spins form alternating (001) layers, 10.7 Å apart.", "This is the lowest state found from 14 collinear starts. The list's distances and energies, per magnetic atom, are from rougher runs with fewer k-points, on the structure relaxed from parallel spins. With the full k-points, and relaxed only where that promised a gain, this state lies 2.2 meV per magnetic atom below parallel spins. Relaxing this order promised next to no gain, so its structure is the one to which the parallel start relaxed. The atoms that count as magnetic here are 1/7 of the Ni."]}}